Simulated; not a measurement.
{"formula": "CrMoSiO6", "space_group": "P4_2nm", "property": "orbital make-up of the electronic states", "method": {"name": "r²SCAN+U (U = 1 eV on Cr and 2.7 eV on Mo), with Löwdin's projections of the states", "program": "our DFT code", "known_error": "In our tests on eleven compounds of Cr to Ni, VASP's U, which acts on other orbitals than our DFT code's, gave the d states 1 to 9 points more of the valence edge, in one made the lowest empty state another band's, and moved the d states' centre up by up to 0.4 eV and the anion's p down by up to 0.6 in the five where those were compared, while another choice of orbitals often changes a share by 10 to 60% of itself."}, "notes": ["Our DFT code projects the states on free atoms' orbitals, made orthogonal by Löwdin's method, and our own script averages over energy, so counts and shares are approximate.", "A shell's centre is the mean energy of the middle 80% of its filled states, over all its element's atoms, and its marks are the means around their 10% and 90% points. Its count includes its share of the bonds, so a formally empty shell has one too.", "What a shell has below the lowest energy that is counted, as in the 2s bands of N, O and F, is left out, so its count can be short.", "Energies are from the valence-band top, and states are counted down to −12 eV. A shell may have gaps between its marks, so its centre is a mean and needn't be a level. Weight in a distant band can pull a mark far out, and the centre too.", "The U lowers the filled states of the shell that it acts on and raises the empty ones, so these figures depend on its size.", "The shares of the highest filled and the lowest empty state are means over any states that are degenerate with them. Those within 0.3 eV can differ, since a flatter band nearby can outweigh that state.", "The rest of the states lies in shells that aren't named, such as most elements' outer s, or in no orbital, as between the atoms. Most metals' empty p shells aren't projected on, so their neighbours' counts and shares take in part of that weight.", "The remaining notes are on the crystal's structure and ground state.", "The gap in r²SCAN+U may be too narrow, but a U on Mo or W can also open a gap in a crystal that is really a metal.", "r²SCAN+U can choose the wrong magnetic order, or give one to a crystal that really has none."], "caution": "The crystal's structure or ground state is in some doubt; see the notes after the results.", "values": {"filled_shells": {"Cr 3d": {"electrons_per_atom": 4.1, "centre_eV": -2.39, "lower_mark_eV": -5.8, "upper_mark_eV": -0.4}, "Mo 4d": {"electrons_per_atom": 3.5, "centre_eV": -4.33, "lower_mark_eV": -7.4, "upper_mark_eV": -0.6}, "Si 3p": {"electrons_per_atom": 0.8, "centre_eV": -6.16, "lower_mark_eV": -7.4, "upper_mark_eV": -3.3}, "O 2p": {"electrons_per_atom": 5.0, "centre_eV": -3.92, "lower_mark_eV": -7.0, "upper_mark_eV": -1.4}}, "shares_within_0.3_eV_of_the_valence_band_top_percent": {"O 2p": 44, "Cr 3d": 44, "Mo 4d": 10, "the rest": 2}, "shares_within_0.3_eV_of_the_conduction_band_bottom_percent": {"Mo 4d": 60, "O 2p": 27, "Cr 3d": 7, "Si 3p": 2, "the rest": 4}, "shares_of_the_highest_filled_state_percent": {"O 2p": 50, "Cr 3d": 47, "Mo 4d": 2, "the rest": 1}, "shares_of_the_lowest_empty_state_percent": {"Mo 4d": 64, "O 2p": 23, "Cr 3d": 7, "Si 3p": 2, "the rest": 3}}, "structure": {"cell": {"a": 4.44, "c": 8.721}, "sites": [["Cr", "2a", 0, 0, 0], ["Mo", "2a", 0, 0, 0.3297], ["Si", "2a", 0, 0, 0.6632], ["O", "4c", 0.1881, 0.1881, 0.5087], ["O", "4c", 0.1908, 0.1908, 0.816], ["O", "4c", 0.2159, 0.2159, 0.1623]], "relaxed_in": "r²SCAN+U (U = 1 eV on Cr and 2.7 eV on Mo)", "starting_structure": "a calculated one from the Alexandria database"}, "ground_state": {"method": "r²SCAN+U", "program": "our DFT code", "energy_above_hull_meV_per_atom": 70, "magnetic_order": "antiferromagnetic"}, "notes_on_the_results": {"notes": ["The remaining notes are on the crystal's structure and ground state.", "The electrons with a U may settle in several states, and this is the lowest that a search found in this cell."]}, "run_times": {"this_property": ["Our DFT code, r²SCAN+U single point with density of states (18 atoms, 108 k-points, 1,183-point k-mesh for the density of states, spin-polarised): 73 s on 16 vCPUs (AMD EPYC)."]}}